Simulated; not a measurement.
{"formula": "Rb2AgPuCl6", "space_group": "I4/m", "property": "relaxed structure and formation energy", "method": {"name": "r²SCAN+rVV10", "program": "dft", "known_error": "On compounds of Pa to Cm in our tests, with or without rVV10, it missed over 50 measured formation enthalpies by 0.07 to 0.08 eV per atom and 147 volumes by 2.2% on average."}, "notes": ["A learned potential took the relaxation's first steps, and DFT finished it. No distortion of lower symmetry was looked for, except any that an order of spins or orbitals brings, so the crystal may be unstable against one.", "The values with spin–orbit coupling rest on a further run, with no atom moved and the spins started along c. All the others leave it out. With Pa to Cm we haven't tested the coupling's effect on the formation energy against measurement, and it can differ much between functionals and between programs.", "The hull is built from a list of measured and predicted phases of these elements, in the same method. Most of those were relaxed by a learned potential and then loosely by DFT, which in a few left the potential's cell as it was.", "In our tests the cohesive energies of 22 transition metals missed by 0.4 eV per atom on average, and a compound carries its elements' errors in proportion.", "In our tests the cohesive energies of Th to Cm missed by up to 1 eV per atom.", "The density takes Pu's mass number as 244.", "A label such as Cl1 counts that element's sites, in the structure's order.", "The formation energy is relative to bcc Rb, fcc Ag, distorted δ-Pu (not its usual form, antiferromagnetic in r²SCAN+rVV10, unlike the real metal) and Cl₂ molecules.", "Our list of phases has no other structure of this formula, so none was compared.", "A partly filled 5f shell has several states in r²SCAN, and a calculation can end in one that is up to 0.1 eV per atom above the lowest, with another gap and another ranking of the magnetic orders.", "The moments on plutonium are the spins alone, without the orbital moment, which opposes the spin and is usually as large or larger. The real moments on plutonium, and their order, may be quite different, or they may vanish. With five 5f electrons plutonium's real moment is about 1 μB at most, and with six it is zero, so a larger spin here doesn't mean a larger real moment.", "Plutonium has no stable isotope, so this crystal is radioactive.", "With spin–orbit coupling a gap in r²SCAN+rVV10 is usually too narrow, so it needn't be nearer the real one than the gap without.", "r²SCAN+rVV10 can choose the wrong magnetic order, or give one to a crystal that really has none."], "caution": "Some of these results are doubtful; see the notes after them.", "structure": {"cell": {"a": 7.349, "c": 10.961}, "sites": [["Rb", "4d", 0, 0.5, 0.25], ["Ag", "2a", 0, 0, 0], ["Pu", "2b", 0, 0, 0.5], ["Cl", "4e", 0, 0, 0.2533], ["Cl", "8h", 0.1823, 0.3151, 0]], "relaxed_in": "r²SCAN+rVV10", "before_relaxation": {"source": "a calculated one from the Open Quantum Materials Database", "space_group": "I4/m", "cell": {"a": 7.442, "c": 11.016}, "sites": [["Rb", "4d", 0, 0.5, 0.25], ["Ag", "2a", 0, 0, 0], ["Pu", "2b", 0, 0, 0.5], ["Cl", "4e", 0, 0, 0.2542], ["Cl", "8h", 0.1888, 0.3135, 0]]}}, "values": {"formation_energy_eV_per_atom": -2.068, "energy_above_hull_meV_per_atom": 40, "cohesive_energy_eV_per_atom": 3.71, "band_gap_eV": 1.08, "gap_is_direct": true, "least_direct_gap_eV": 1.08, "density_g_per_cm3": 4.13, "volume_Å3_per_atom": 29.6, "magnetic_order": "ferromagnetic", "kind_of_order_is_decided_in_this_method": false, "net_moment_μB_per_formula_unit": 5.0, "formation_energy_with_spin_orbit_eV_per_atom": -2.056, "band_gap_with_spin_orbit_eV": 0.85, "dimensions_of_bonding": 3, "is_polar": false, "nearest_neighbours_Å": {"Ag–Cl": 2.67, "Pu–Cl": 2.7, "Rb–Cl": 3.34}, "neighbours": {"Rb": "8 Cl (4 at 3.34 and 4 at 3.67 Å) [4 more Cl at 4.28 Å]", "Ag": "6 Cl (4 at 2.67 and 2 at 2.78 Å) [AgCl₆ octahedron]", "Pu": "6 Cl at 2.70 Å [PuCl₆ octahedron]", "Cl1": "1 Pu at 2.70 Å, 1 Ag at 2.78 Å and 4 Rb at 3.67 Å", "Cl2": "1 Ag at 2.67 Å, 1 Pu at 2.70 Å and 2 Rb at 3.34 Å"}, "lowest_mixture_of_other_formulas": [{"formula": "Rb2PuCl5", "space_group": "Pnma", "share_of_atoms": 0.8, "formation_energy_eV_per_atom": -2.468, "structure_is_from": "the Materials Project"}, {"formula": "AgCl", "space_group": "Fm-3m", "share_of_atoms": 0.2, "formation_energy_eV_per_atom": -0.673, "structure_is_from": "the Materials Project"}], "energy_above_that_mixture_meV_per_atom": 40}, "notes_on_the_results": {"notes": ["Through its 6 Cl, Ag shares corners with 6 Pu. Through its 6 Cl, Pu shares corners with 6 Ag. That count leaves out Rb.", "The magnetic order is undecided, since the lowest states are too close to rank with confidence.", "A distortion to a lower symmetry strains the crystal by up to 0.3%, which is averaged out in the structure that is given.", "The band gap is direct, at the zone-boundary point k = (0.5, 0, 0.5). Both edges of the gap belong to the majority spin. The valence bands are as high at the zone-boundary point k = (0.5, 0.5, 0), to within 0.01 eV. r²SCAN puts the filled 5f levels of plutonium too high and the empty ones too low, so the real gap may be much wider than r²SCAN's, as it was by 1.5 to 2 eV in our tests of three dioxides. Here k is in the reciprocal axes of the conventional cell."]}, "run_times": {"relaxation_and_ground_state": ["The learned potential PET-OMat, first guess at the structure, which DFT may not use (10 atoms): 8 s on 4 vCPUs (Intel Xeon).", "r²SCAN+rVV10 single point, 2 runs (10 atoms, spin-polarised): 46 s (4×4×4 k-mesh, light settings) and 63 s (3×3×3 k-mesh) on 4 vCPUs (Intel Xeon).", "r²SCAN+rVV10 single point, 11 runs (spin-polarised): from 18 s (20 atoms, 32 k-points, light settings) to 6.1 min (20 atoms, 72 k-points) on 16 vCPUs, summing to 15 min.", "r²SCAN+rVV10 relaxation, 4 runs (spin-polarised): from 1.8 min (10 atoms, 36 k-points, 11 steps) to 4.5 min (20 atoms, 72 k-points, 5 steps) on 16 vCPUs, summing to 12 min.", "r²SCAN+rVV10 single point with band energies, 3 runs (10 atoms, spin-polarised): from 92 s (3×3×3 k-mesh, bands at 15 k-points) to 3.5 min (5×5×5 k-mesh, bands at 85 k-points) on 16 vCPUs (Intel Xeon), summing to 8.4 min.", "r²SCAN+rVV10+SOC single point with band energies, 2 runs (10 atoms, 3×3×3 k-mesh): 2.1 min (bands at 15 k-points) and 6.4 min (with a search for the band edges over many further k-points) on 16 vCPUs (Intel Xeon).", "Together these used 12 vCPU-hours."]}}